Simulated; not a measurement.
{"formula": "La5ZnGa2", "space_group": "I4/mcm", "property": "relaxed structure and formation energy", "method": {"name": "r²SCAN", "program": "dft", "known_error": "On alloys and other crystals with few anions or none in our tests, it missed measured formation enthalpies by 0.05 eV per atom and volumes by 1.5% on average. Its competing phases and elements may have used any of our builds. Put on one zero, their energies agreed within 0.13 meV per atom in nine of ten, but about one magnetic run in fifty ended in another state."}, "notes": ["DFT took every step of the relaxation. No distortion of lower symmetry was looked for, except any that an order of spins or orbitals brings, so the crystal may be unstable against one.", "The hull is built from a list of measured and predicted phases of these elements, in the same method. Most of those were relaxed by a learned potential and then loosely by DFT, which in a few left the potential's cell as it was.", "The states at the Fermi level are averaged over about 0.1 eV.", "A label such as La1 counts that element's sites, in the structure's order.", "The formation energy is relative to double hcp La, hcp Zn and α-Ga.", "Our list of phases has no other structure of this formula, so none was compared."], "caution": "Some of these results are doubtful; see the notes after them.", "values": {"formation_energy_eV_per_atom": -0.418, "energy_above_hull_meV_per_atom": 41, "cohesive_energy_eV_per_atom": 3.77, "band_gap_eV": 0.0, "states_at_fermi_level_per_eV_per_atom": 0.91, "unenhanced_sommerfeld_coefficient_mJ_per_K2_per_mol_of_atoms": 2.15, "density_g_per_cm3": 6.23, "volume_Å3_per_atom": 29.95, "magnetic_order": "ferromagnetic", "kind_of_order_is_decided_in_this_method": false, "net_moment_μB_per_formula_unit": 1.08, "dimensions_of_bonding": 3, "is_polar": false, "nearest_neighbours_Å": {"Ga–Ga": 2.56, "La–Ga": 3.21, "La–Zn": 3.3}, "neighbours": {"La1": "4 Ga at 3.21 Å, 8 La at 3.71 Å and 2 Zn at 3.77 Å", "La2": "3 Ga (1 at 3.27 and 2 at 3.28 Å), 2 Zn at 3.30 Å and 10 La at 3.43 to 4.16 Å", "Zn": "10 La (8 at 3.30 and 2 at 3.77 Å)", "Ga": "1 Ga at 2.56 Å and 8 La (2 at 3.21, 2 at 3.27 and 4 at 3.28 Å)"}, "lowest_mixture_of_other_formulas": [{"formula": "La5Ga3", "space_group": "P4/ncc", "share_of_atoms": 0.667, "formation_energy_eV_per_atom": -0.557, "structure_is_from": "the Materials Project"}, {"formula": "La2Zn", "space_group": "I4/mmm", "share_of_atoms": 0.25, "formation_energy_eV_per_atom": -0.242, "structure_is_by_analogy": true}, {"formula": "LaZn", "space_group": "Pm-3m", "share_of_atoms": 0.083, "formation_energy_eV_per_atom": -0.329, "structure_is_from": "the Materials Project"}], "energy_above_that_mixture_meV_per_atom": 41, "lower_form_from_a_second_start": {"space_group": "I4/mcm", "cell": {"a": 8.766, "c": 12.211}, "sites": [["La", "4c", 0, 0, 0], ["La", "16l", 0.1564, 0.6564, 0.1506], ["Zn", "4a", 0, 0, 0.25], ["Ga", "8h", 0.3533, 0.8533, 0]]}}, "structure": {"cell": {"a": 7.974, "c": 15.076}, "sites": [["La", "4c", 0, 0, 0], ["La", "16l", 0.1765, 0.6765, 0.1502], ["Zn", "4a", 0, 0, 0.25], ["Ga", "8h", 0.3863, 0.8863, 0]], "relaxed_in": "r²SCAN", "before_relaxation": {"source": "a calculated one from the Alexandria database", "space_group": "I4/mcm", "cell": {"a": 7.925, "c": 15.271}, "sites": [["La", "4c", 0, 0, 0], ["La", "16l", 0.1748, 0.6748, 0.1486], ["Zn", "4a", 0, 0, 0.25], ["Ga", "8h", 0.3843, 0.8843, 0]]}}, "notes_on_the_results": {"notes": ["A second start reached a lower form with another magnetic state, so the kind of order isn't decided.", "Started from a learned potential's guess instead, DFT relaxes the crystal into another form, with space group I4/mcm and 29.32 Å³ per atom, which is 22 meV per atom lower, and which the energy above the hull doesn't count. That form has no moments.", "Neighbours in that form: La1 has 2 Zn at 3.05 Å, 4 Ga at 3.35 Å and 8 La at 3.79 Å. La2 has 3 Ga (1 at 3.06 and 2 at 3.23 Å), 7 La at 3.36 to 3.88 Å and 2 Zn at 3.52 Å. Zn has 10 La (2 at 3.05 and 8 at 3.52 Å, the nearest two 180° apart). Ga has 8 La (2 at 3.06, 4 at 3.23 and 2 at 3.35 Å). The shortest Ga–Ga distance is 3.64 Å.", "The other values and the later notes are of the crystal, and not of that form.", "DFT often gives a metal weak moments that the real one lacks, so this one's may not be real."]}, "run_times": {"relaxation_and_ground_state": ["The learned potential PET-MAD, first guess at the structure, which DFT may not use (16 atoms): 14 s on 4 vCPUs (AMD EPYC).", "r²SCAN single point, 6 runs (16 atoms): from 24 s (5×5×5 k-mesh, light settings) to 50 s (200 k-points) on 4 vCPUs (AMD EPYC), summing to 3.4 min.", "r²SCAN single point, 15 runs (16 atoms, spin-polarised): from 15 s to 86 s (both of those: 5×5×5 k-mesh, light settings) on 16 vCPUs (AMD EPYC), summing to 10 min.", "r²SCAN relaxation, 6 runs (16 atoms): from 16 s (75 k-points, 6 steps) to 83 s (5×5×5 k-mesh, spin-polarised, 11 steps) on 16 vCPUs (AMD EPYC), summing to 4.4 min.", "r²SCAN single point with band energies (16 atoms, 200 k-points, bands at 61 k-points, spin-polarised): 76 s on 16 vCPUs (Intel Xeon).", "Together these used 4.5 vCPU-hours."]}}